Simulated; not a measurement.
{"formula": "TiNb2C3", "space_group": "C2/m", "property": "surface energy and work function", "of": {"face": "(1 3 1)", "termination": "TiNb2C3, with TiNb2C3 at 2.22 Å beneath it as cut"}, "method": {"name": "r²SCAN on a slab", "program": "dft", "known_error": "In our r²SCAN tests, work functions were 0.2 eV too low on average and up to 0.7 (37 faces of 16 crystals), and five elements' mean surface energies within 21% of measurement; compounds' are untested."}, "notes": ["The surface stress is rough: in our test on one face of a metal, it went from 0.8 to 1.9 N/m with the mesh and the thickness.", "The cut breaks 20.4 Ti–Nb (3.13 to 3.14 Å), 17.0 Nb–Nb (3.12 to 3.17 Å), 13.6 Nb–C (2.20 to 2.25 Å), 6.8 Ti–C (2.19 to 2.20 Å) and 3.4 Ti–Ti (3.13 to 3.14 Å) bonds per nm², for the two new faces together.", "The slab is bare and stoichiometric. A learned potential (PET-OMat) chose its cut and starting positions, from which r²SCAN relaxed it. A reconstruction may have been missed, and no other thickness was tried."], "values": {"surface_energy_J_per_m2": 1.65, "work_function_eV": 3.62, "tensile_surface_stress_averaged_over_directions_N_per_m": 3.0, "outer_atoms_move_out_from_slab_middle_A": {"C": 0.02, "Nb": -0.13, "Ti": -0.13}}, "structure": {"cell": {"a": 5.43, "b": 9.408, "c": 5.429, "beta": 109.45}, "sites": [["Ti", "4g", 0, 0.3332, 0], ["Nb", "2a", 0, 0, 0], ["Nb", "2d", 0, 0.5, 0.5], ["Nb", "4h", 0, 0.1685, 0.5], ["C", "4i", 0.2552, 0, 0.7534], ["C", "8j", 0.2494, 0.3314, 0.7545]], "relaxed_in": "r²SCAN", "starting_structure": "a calculated one from the Alexandria database", "slab": {"atoms": 60, "thickness_A": 11.1, "surface_cell": {"a": 7.01, "b": 8.87, "gamma": 71.6}}}, "ground_state": {"method": "r²SCAN", "program": "dft", "energy_above_hull_meV_per_atom": 0, "magnetic_order": "none"}, "run_times": {"this_property": ["The learned potential PET-OMat, first guess at the structure, which DFT may not use (12 atoms): 12 s on 4 vCPUs (AMD EPYC).", "The learned potential PET-OMat, screening and relaxations of candidate slabs, 3 runs (at most 112 atoms): from 37 s (1 face) to 3.3 min (17 faces) on 16 vCPUs (AMD EPYC), summing to 4.8 min.", "r²SCAN relaxation in a fixed cell, 2 runs (60 atoms, cell with vacuum): 57 s (24 k-points, 7 steps) and 73 s (30 k-points, 6 steps) on 16 vCPUs (AMD EPYC).", "r²SCAN single point, 3 runs: from 19 s (12 atoms, 1,620 k-points) to 62 s (60 atoms, 56 k-points, cell with vacuum) on 16 vCPUs (AMD EPYC), summing to 1.9 min.", "r²SCAN single point (60 atoms, 54 k-points, cell with vacuum): 4 s on one H100 GPU.", "r²SCAN relaxation in a fixed cell (36 atoms, 49 k-points, cell with vacuum, 5 steps): 32 s on 16 vCPUs (AMD EPYC).", "r²SCAN single point, 2 runs: 26 s (12 atoms, 1,400 k-points) and 38 s (36 atoms, 100 k-points, cell with vacuum) on 16 vCPUs (AMD EPYC).", "Together these used 2.8 vCPU-hours and 4 s of an H100.", "These runs were for 3 cuts of its faces together."]}}